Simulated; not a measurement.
{"formula": "ScZr3In4", "space_group": "P4/mmm", "property": "plasma frequency and Fermi velocity", "method": {"name": "r²SCAN", "program": "The DFT code and BoltzTraP2 26.3.1", "known_error": "In our tests on 28 metals, its plasma frequencies missed the measured ones by 13% in the median and were mostly too high, most of all in the magnets Fe and FeSn, at 1.7 and 2.6 times the measured."}, "notes": ["BoltzTraP2 interpolated the bands from 330 irreducible k-points. The sums over the Fermi surface are at 300 K, without spin–orbit coupling. The plasma frequency is Drude's, unscreened. All electrons are taken to have one mean free path λ, which isn't calculated. Correlations that make electrons heavier are left out.", "These are the figures of the magnetic order that is given, and can change much with that order.", "The remaining notes are on the crystal's structure and ground state.", "r²SCAN can give a metal moments that are too large, or that the real one lacks, and can choose the wrong order."], "caution": "The crystal's structure or ground state is in some doubt; see the notes after the results.", "structure": {"cell": {"a": 3.156, "c": 17.673}, "sites": [["Sc", "1a", 0, 0, 0], ["Zr", "1b", 0, 0, 0.5], ["Zr", "2g", 0, 0, 0.2508], ["In", "2h", 0.5, 0.5, 0.1252], ["In", "2h", 0.5, 0.5, 0.3753]], "relaxed_in": "r²SCAN", "starting_structure": "a calculated one from the Alexandria database"}, "values": {"plasma_frequency_eV": 4.46, "rms_fermi_velocity_1e5_m_per_s": 5.5, "resistivity_times_mean_free_path_1e-16_ohm_m2": 14.2, "lowest_plasma_frequency_eV": 3.19, "highest_plasma_frequency_eV": 4.98, "resistivity_times_mean_free_path_along_best_axis_1e-16_ohm_m2": 11.5, "resistivity_times_mean_free_path_along_worst_axis_1e-16_ohm_m2": 27.0, "spin_polarisation_of_current_percent": 2}, "ground_state": {"method": "r²SCAN", "program": "dft", "energy_above_hull_meV_per_atom": 0, "magnetic_order": "ferromagnetic", "kind_of_order_is_decided_in_this_method": false}, "notes_on_the_results": {"notes": ["The plasma frequency is 4.98 eV in the ab plane and 3.19 along c, with a root mean square of 4.46.", "The resistivity times λ is 11.5 × 10⁻¹⁶ Ω m² in the ab plane and 27.0 along c, with a harmonic mean of 14.2.", "The mean plasma frequency is 3.18 eV for the majority spin and 3.13 eV for the minority spin, which add in squares. In these sums the two spins have 0.30 and 0.25 states per eV and atom, with root-mean-square velocities of 5.28 and 5.75 × 10⁵ m/s. With one relaxation time, the current's spin polarisation is 2%, in favour of the majority spin.", "The remaining notes are on the crystal's structure and ground state.", "The magnetic order is undecided, since the lowest states are too close to rank with confidence."]}, "run_times": {"this_property": ["r²SCAN single point with band energies, 5 runs (8 atoms, 484 k-points, spin-polarised): from 17 s (bands at 135 k-points) to 28 s (bands at 320 k-points) on 16 vCPUs (AMD EPYC), summing to 1.9 min.", "BoltzTraP2, band interpolation and Boltzmann transport, 3 runs (8 atoms, 15 bands): from 10 s (63 irreducible k-points) to 10 s (330 irreducible k-points) on 4 vCPUs (AMD EPYC), summing to 30 s.", "Together these used 32 vCPU-minutes."]}}